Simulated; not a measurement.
{"material": "amorphous SiO₂/largely crystalline HfO₂ with an oxide layer of 50% V and 50% Y, at 3.6×10¹⁴ cations/cm²", "family": "thinner and thicker dipole layers between amorphous silica and largely crystalline hafnia", "design": {"dopant": "V", "codopant": "Y", "share": 50, "cations": 4}, "added_cations_1e14_per_cm2": {"V": 1.81, "Y": 1.81}, "method": "Learned potentials made this structure. NEP89 quenched the two films, and PET-MAD relaxed them, and then, with every mass set to 25 u, melted the middle of the stack at 5000 K, held it at 3200 K for 4.5 ps, cooled it to 1400 K in 9 ps and then to 100 K, and relaxed it. r²SCAN at 500 eV (PAW, Γ point, dipole correction) then relaxed it for up to 12 steps, towards 0.12 eV/Å. Atoms tagged 0 stayed where the potentials put them, and those tagged 2 moved as one body. The undoped stacks' and crystalline oxides' values were calculated beforehand in the DFT code, with the same PAW files. A threshold shift is the vacuum step of a blank, which is the same stack with a layer of HfO₂, less this stack's. The blank's layer has as many cations as this one. What HSE06 adds to the blank is taken from a blank with eight. No cell was tested for whether bonds still join the silica to the hafnia.", "check_against_measurements": "At this dose the method failed its check. With La, Al and Y, mean shifts from the blank were 0.165 V off, where predicting no shift gives 0.166, though the three came out in the measured order. From the stack with no layer, which wasn't the check's zero, they were 0.05 V off. The measured values were interpolated or scaled from other doses, and the other elements and quantities are unchecked at this one. No measured shift was compared for V. Measured with Y alone, in other stacks: −0.14 V for 0.1 nm of its oxide, and −0.22 V for 0.7 nm (Zheng et al., IEEE Transactions on Electron Devices, 2022).", "limits": "There is no silicon channel, gate metal or fixed charge, and the layer was put at the interface by hand. The potentials have no explicit long-range electrostatics. PET-MAD's energies favour large dipoles more than r²SCAN's do, so it probably exaggerates differences between layers. The slab's free faces can set its gap. The melt's height is fixed by an assumed volume for each oxide, which the added thickness mostly repeats.", "note": "This is one small glass. Its step scatters from glass to glass by 0.6 to 1.2 V, depending on the layer, so only the mean of many is a prediction. A state's shares are as the DFT code divides it among the atoms, and another division would give other shares.", "zero_of_the_shifts": "The blank only adds HfO₂ to HfO₂, which should shift nothing, yet its vacuum step lies 0.21 ± 0.05 V from that of the stack with no layer, for an unknown cause. So the zero of these shifts is unsure by about that much, and those from the blank were mostly more negative than the measured ones. This layer's mean shift is negative from the blank and positive from the stack with no layer, so the calculation doesn't show which way it moves a threshold.", "threshold_shift_of_all_cells_V": {"mean": -0.202, "standard_error": 0.075, "cells": 128, "mean_from_the_stack_with_no_layer": 0.011}, "r2SCAN": {"vacuum_step_hafnia_less_silica_eV": -1.301, "slab_gap_eV": 2.865, "highest_filled_state_shares": {"O": 0.96, "Si": 0.01, "Hf": 0.04, "Y": 0.0, "V": 0.0}, "lowest_empty_state_shares": {"O": 0.27, "Si": 0.01, "Hf": 0.01, "Y": 0.01, "V": 0.69}, "threshold_shift_V": -0.101, "largest_force_left_eV_per_angstrom": 0.055, "dopants": {"V": {"effective_coordination_number": 3.87, "oxygen_bond_angstrom": 1.711, "share_of_its_oxygens_on_Si": 0.38, "share_of_its_oxygens_on_Hf": 0.38}, "Y": {"effective_coordination_number": 5.21, "oxygen_bond_angstrom": 2.26, "share_of_its_oxygens_on_Si": 0.0, "share_of_its_oxygens_on_Hf": 0.82}}, "Si_O_Si_bridges": 45, "oxygens_on_one_Si": 6, "O_O_bonds": 0}, "structure_from_the_learned_potentials": {"cell_angstrom": [10.5, 10.5, 28.0], "elements": "O O O Si O Si Si Si Si O O O Si O O Si O O Si O Si O O Si O Si O Si O Si O O O O O Si O O Si O Si O O O O O O Si O O O O O O O Si O Si Si Si Si O Si O O O O O Si O O O O Hf O Hf Hf O O O O O O O O O Hf Hf O O O Hf O Hf O O O O Hf O Hf O O O Hf O Hf Hf O O O O Hf Hf Hf O Hf Hf O Hf O O O Hf Hf Hf O O O Hf O Hf O O O O O O O O Hf O O O O Y V O O O Y O V O O O", "tags": "101001111001011111000011000010001111110101010010000100011110101101010100221221221222211121211122222122112111212212211112111122121221112121111222111111111111", "positions_angstrom": [[2.756, 5.341, 10.337], [8.64, 5.703, 7.527], [2.432, 9.793, 9.016], [5.654, 4.928, 6.717], [6.681, 10.021, 8.826], [6.04, 0.969, 9.058], [10.441, 5.083, 11.856], [2.521, 6.515, 11.504], [1.564, 4.825, 9.324], [6.353, 4.644, 8.163], [8.553, 8.902, 7.408], [0.455, 10.288, 14.377], [1.719, 0.686, 8.508], [8.776, 8.458, 15.28], [8.56, 9.276, 12.509], [0.016, 4.095, 14.762], [4.707, 0.636, 9.894], [0.399, 10.31, 11.633], [2.967, 1.622, 5.938], [2.766, 3.223, 5.628], [8.082, 9.222, 8.906], [2.188, 3.916, 7.996], [7.457, 7.917, 9.697], [1.752, 0.715, 11.44], [8.873, 7.211, 5.38], [7.969, 4.474, 8.374], [9.904, 9.843, 5.368], [2.728, 4.519, 6.581], [8.909, 5.699, 11.934], [0.227, 0.651, 5.908], [0.451, 7.987, 6.749], [4.494, 1.259, 5.445], [7.049, 3.655, 11.982], [9.091, 9.97, 9.915], [8.175, 4.571, 9.916], [3.121, 8.34, 9.276], [1.565, 1.43, 9.96], [6.352, 6.294, 11.212], [8.563, 2.838, 5.986], [3.227, 0.025, 11.796], [8.208, 5.837, 5.956], [6.948, 1.981, 9.933], [2.876, 1.287, 7.533], [5.832, 1.152, 12.159], [8.455, 3.114, 7.599], [5.592, 3.574, 5.852], [1.023, 6.271, 12.139], [9.53, 8.482, 6.195], [0.432, 0.506, 7.524], [6.58, 5.996, 5.909], [1.726, 0.815, 5.246], [2.383, 7.879, 10.633], [4.114, 5.325, 6.842], [0.811, 6.047, 8.535], [7.326, 1.817, 5.57], [9.274, 10.362, 11.501], [5.62, 9.096, 11.476], [4.829, 0.058, 11.409], [6.018, 7.789, 10.482], [1.43, 6.865, 7.283], [7.094, 2.06, 11.555], [1.761, 5.754, 6.132], [7.527, 5.111, 11.299], [0.417, 4.343, 10.435], [8.563, 4.352, 5.3], [3.63, 6.705, 12.647], [5.712, 1.647, 7.684], [4.713, 7.9, 9.483], [5.797, 2.002, 6.113], [8.534, 1.299, 11.847], [2.737, 7.598, 7.914], [9.898, 2.016, 5.604], [8.264, 3.056, 20.94], [9.738, 10.055, 22.325], [7.075, 8.294, 19.109], [9.74, 3.055, 22.325], [1.9, 8.305, 21.222], [1.7, 8.322, 19.126], [0.534, 4.803, 22.692], [3.014, 6.555, 20.937], [7.481, 0.212, 14.622], [5.734, 6.557, 20.743], [8.592, 1.306, 22.753], [3.341, 4.805, 22.751], [8.262, 6.558, 20.941], [1.523, 9.764, 16.944], [2.915, 1.38, 17.33], [8.09, 8.427, 17.339], [0.533, 8.306, 22.695], [7.368, 6.5, 17.176], [5.733, 10.055, 20.744], [5.686, 6.584, 18.481], [1.368, 1.218, 18.941], [0.723, 6.482, 18.649], [0.487, 3.054, 20.737], [5.782, 1.305, 22.7], [3.016, 3.055, 20.936], [8.593, 8.307, 22.754], [4.487, 3.054, 22.327], [9.174, 10.235, 17.815], [7.151, 1.306, 21.229], [3.34, 1.306, 22.75], [4.104, 5.283, 15.096], [10.096, 7.876, 17.602], [7.152, 4.806, 21.227], [6.759, 3.196, 16.938], [2.989, 4.662, 16.57], [0.422, 9.892, 18.595], [0.484, 10.054, 20.738], [6.226, 8.234, 14.15], [0.485, 6.556, 20.738], [8.594, 4.808, 22.752], [5.471, 10.176, 18.652], [7.149, 8.307, 21.23], [1.903, 4.804, 21.222], [9.227, 2.718, 17.725], [4.391, 7.108, 14.498], [3.243, 8.341, 17.304], [6.884, 4.762, 19.071], [4.484, 10.055, 22.328], [2.103, 6.55, 17.196], [2.537, 1.284, 15.241], [1.718, 4.77, 19.162], [5.45, 3.146, 18.508], [1.902, 1.306, 21.221], [9.738, 6.556, 22.324], [4.134, 2.902, 16.879], [5.782, 4.804, 22.697], [0.03, 2.431, 15.008], [4.485, 6.554, 22.327], [5.737, 3.054, 20.743], [8.196, 4.585, 17.265], [4.427, 5.01, 18.23], [4.064, 10.182, 17.128], [3.34, 8.305, 22.749], [9.798, 5.073, 18.434], [0.533, 1.306, 22.692], [4.849, 7.306, 16.639], [6.701, 9.861, 17.053], [6.805, 1.323, 18.96], [0.386, 3.224, 18.637], [3.012, 10.056, 20.938], [8.262, 10.056, 20.941], [5.781, 8.305, 22.702], [1.666, 3.064, 17.173], [0.633, 8.399, 15.428], [1.165, 1.304, 14.311], [10.442, 4.105, 13.133], [9.181, 4.63, 15.514], [4.252, 1.417, 18.918], [7.843, 1.257, 16.854], [1.34, 4.831, 15.278], [7.671, 9.174, 14.085], [1.606, 1.785, 12.668], [4.481, 8.283, 18.922], [2.815, 8.132, 15.143]]}, "structure_after_r2SCAN": {"cell_angstrom": [10.5, 10.5, 28.0], "elements": "O O O Si O Si Si Si Si O O O Si O O Si O O Si O Si O O Si O Si O Si O Si O O O O O Si O O Si O Si O O O O O O Si O O O O O O O Si O Si Si Si Si O Si O O O O O Si O O O O Hf O Hf Hf O O O O O O O O O Hf Hf O O O Hf O Hf O O O O Hf O Hf O O O Hf O Hf Hf O O O O Hf Hf Hf O Hf Hf O Hf O O O Hf Hf Hf O O O Hf O Hf O O O O O O O O Hf O O O O Y V O O O Y O V O O O", "tags": "101001111001011111000011000010001111110101010010000100011110101101010100221221221222211121211122222122112111212212211112111122121221112121111222111111111111", "positions_angstrom": [[2.793, 5.316, 10.277], [8.64, 5.703, 7.527], [2.422, 9.786, 9.036], [5.654, 4.928, 6.717], [6.681, 10.021, 8.826], [6.054, 0.974, 9.057], [10.517, 5.011, 11.835], [2.59, 6.458, 11.464], [1.577, 4.816, 9.297], [6.353, 4.644, 8.163], [8.553, 8.902, 7.408], [0.686, 10.08, 14.264], [1.719, 0.686, 8.508], [9.03, 8.235, 15.11], [8.699, 9.156, 12.377], [0.215, 3.894, 14.649], [4.73, 0.634, 9.901], [0.46, 10.3, 11.556], [2.967, 1.622, 5.938], [2.766, 3.223, 5.628], [8.082, 9.222, 8.906], [2.188, 3.916, 7.996], [7.47, 7.915, 9.691], [1.825, 0.682, 11.386], [8.873, 7.211, 5.38], [7.969, 4.474, 8.374], [9.904, 9.843, 5.368], [2.728, 4.519, 6.581], [8.994, 5.641, 11.952], [0.227, 0.651, 5.908], [0.451, 7.987, 6.749], [4.494, 1.259, 5.445], [7.128, 3.622, 11.986], [9.127, 9.986, 9.851], [8.209, 4.57, 9.91], [3.126, 8.329, 9.283], [1.617, 1.456, 9.944], [6.43, 6.275, 11.226], [8.563, 2.838, 5.986], [3.275, -0.044, 11.768], [8.208, 5.837, 5.956], [6.976, 1.974, 9.929], [2.876, 1.287, 7.533], [5.881, 1.132, 12.154], [8.455, 3.114, 7.599], [5.592, 3.574, 5.852], [1.117, 6.181, 12.155], [9.53, 8.482, 6.195], [0.432, 0.506, 7.524], [6.58, 5.996, 5.909], [1.726, 0.815, 5.246], [2.389, 7.841, 10.633], [4.114, 5.325, 6.842], [0.811, 6.047, 8.535], [7.326, 1.817, 5.57], [9.341, 10.334, 11.434], [5.672, 9.078, 11.478], [4.88, 0.038, 11.404], [6.043, 7.766, 10.491], [1.43, 6.865, 7.283], [7.146, 2.028, 11.548], [1.761, 5.754, 6.132], [7.596, 5.084, 11.314], [0.449, 4.311, 10.395], [8.563, 4.352, 5.3], [3.767, 6.608, 12.536], [5.712, 1.647, 7.684], [4.721, 7.883, 9.505], [5.797, 2.002, 6.113], [8.575, 1.242, 11.824], [2.737, 7.598, 7.914], [9.898, 2.016, 5.604], [8.555, 2.811, 20.771], [10.029, 9.81, 22.155], [7.372, 8.057, 18.944], [10.031, 2.81, 22.155], [2.192, 8.06, 21.052], [1.994, 8.08, 18.955], [0.825, 4.558, 22.523], [3.305, 6.31, 20.768], [7.704, 0.003, 14.523], [6.026, 6.312, 20.574], [8.884, 1.061, 22.584], [3.632, 4.56, 22.582], [8.553, 6.313, 20.772], [1.807, 9.535, 16.794], [3.2, 1.142, 17.183], [8.377, 8.193, 17.174], [0.824, 8.06, 22.526], [7.645, 6.273, 17.028], [6.025, 9.81, 20.574], [5.965, 6.356, 18.313], [1.658, 0.972, 18.778], [1.015, 6.239, 18.481], [0.778, 2.809, 20.567], [6.073, 1.059, 22.531], [3.307, 2.81, 20.767], [8.884, 8.062, 22.584], [4.779, 2.809, 22.158], [9.469, 10.006, 17.627], [7.442, 1.061, 21.059], [3.631, 1.061, 22.581], [4.336, 5.064, 14.925], [10.381, 7.651, 17.45], [7.444, 4.561, 21.058], [7.032, 2.957, 16.78], [3.248, 4.424, 16.41], [0.702, 9.648, 18.43], [0.776, 9.809, 20.568], [6.462, 8.015, 14.007], [0.776, 6.31, 20.569], [8.885, 4.562, 22.583], [5.766, 9.938, 18.488], [7.44, 8.061, 21.061], [2.194, 4.558, 21.052], [9.495, 2.498, 17.583], [4.638, 6.895, 14.365], [3.518, 8.117, 17.154], [7.161, 4.524, 18.915], [4.776, 9.809, 22.158], [2.381, 6.316, 17.026], [2.764, 1.083, 15.108], [2.014, 4.531, 18.984], [5.729, 2.913, 18.338], [2.193, 1.06, 21.051], [10.029, 6.31, 22.155], [4.402, 2.674, 16.723], [6.073, 4.559, 22.528], [0.19, 2.231, 14.914], [4.776, 6.308, 22.158], [6.028, 2.809, 20.573], [8.459, 4.353, 17.146], [4.712, 4.782, 18.06], [4.351, 9.944, 16.975], [3.631, 8.06, 22.58], [10.09, 4.84, 18.277], [0.824, 1.061, 22.523], [5.121, 7.075, 16.476], [6.987, 9.615, 16.899], [7.102, 1.079, 18.795], [0.666, 2.988, 18.476], [3.304, 9.81, 20.768], [8.553, 9.811, 20.771], [6.072, 8.06, 22.533], [1.935, 2.817, 17.015], [0.903, 8.168, 15.272], [1.355, 1.118, 14.237], [10.56, 3.947, 13.032], [9.41, 4.482, 15.396], [4.542, 1.182, 18.758], [8.134, 1.03, 16.69], [1.574, 4.579, 15.136], [7.891, 8.975, 13.966], [1.726, 1.732, 12.632], [4.77, 8.044, 18.764], [3.08, 7.925, 15.012]]}, "run_times": ["melt and quench of 2 cells with the learned potential PET-MAD, 64 runs (156 atoms): 1,928 to 7,287 s each on 4 vCPUs (AMD EPYC, Intel Xeon).", "r²SCAN relaxation, 128 runs (156 atoms): 80 to 894 s each on 16 vCPUs (AMD EPYC, Intel Xeon).", "HSE06 single point, 4 runs (156 atoms): 507 to 569 s each on 16 vCPUs (AMD EPYC)."]}